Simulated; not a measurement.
{"formula": "ZnSnAs2", "space_group": "I-42d", "property": "vacancy", "of": {"defect": "Sn vacancy", "ends_as": "As on Sn's site beside a vacancy of As", "charge": 0}, "method": {"name": "r²SCAN+rVV10 supercell, relaxed in a fixed cell", "program": "dft", "known_error": "In 25 pure metals the vacancy's energy was 0.3 eV from the measured one on average and up to 1.1 eV off, and five vacancies other than O's in compounds with a gap were 0.2 to 1.1 eV too low; no alloy or metallic compound was checked, and of magnetic compounds only two oxides, whose O vacancies were 0.3 and 0.9 eV too high."}, "notes": ["It is in a supercell of 64 atoms that repeats every 11.7 Å.", "In the compound the chemical potential of Sn is at most its element's, and wherever it is lower, the vacancy costs less by as much.", "Only the neutral defect was calculated, though in a crystal with a gap a charged one may cost less.", "The values leave out spin–orbit coupling.", "The remaining notes are on the crystal's structure and ground state.", "With spin–orbit coupling a gap in r²SCAN+rVV10 is usually too narrow, so it needn't be nearer the real one than the gap without."], "caution": "Some of these results are doubtful; see the notes after them.", "structure": {"cell": {"a": 5.838, "c": 11.718}, "sites": [["Zn", "4a", 0, 0, 0], ["Sn", "4b", 0, 0, 0.5], ["As", "8d", 0.2261, 0.25, 0.125]], "relaxed_in": "r²SCAN+rVV10", "starting_structure": "a measured one from the Crystallography Open Database"}, "values": {"formation_energy_with_its_atom_put_in_its_element_eV": 2.16, "element_as": "grey Sn (space group Fd-3m)", "change_of_net_moment_muB": 0.0}, "ground_state": {"method": "r²SCAN+rVV10", "program": "dft", "energy_above_hull_meV_per_atom": 0, "magnetic_order": "none"}, "notes_on_the_results": {"notes": ["With no atom moved, it would take 4.25 eV in a run without spin, and perhaps far less with spin.", "Relaxing moves the nearest atoms: 4 As by 0.13 to 2.46 Å inwards. One As atom moves into the empty site and leaves its own, so the defect is an antisite beside a vacancy of As. The distances that shorten by 0.4 Å or more, to under 3.6 Å, are 3 As–As from 4.27 to 2.50 Å.", "The crystal's gap in r²SCAN+rVV10 is 0.38 eV, and the vacancy leaves no level deep in it, and no free electrons or holes.", "A learned potential (PET-OMat) gave DFT its first guess. It also pushed the atoms around this vacancy to look for other minima, and the lowest that it reached in that way led DFT to the form that counts. Such a search can miss a still lower one. Four further starting structures for DFT had a new bond or two between the vacancy's anions. Those gave no clearly lower form. Also relaxed: the same site from the undistorted crystal, 1.51 eV higher (its largest move is As's 0.35 Å); the same site from a starting structure with bonded anions, 1.65 eV higher (its largest move is As's 0.90 Å and its shortest new contact is As–As at 2.59 Å); the same site from a starting structure with bonded anions, 1.90 eV higher (its largest move is As's 0.87 Å and its shortest new contact is As–As at 2.60 Å).", "The remaining notes are on the crystal's structure and ground state.", "In r²SCAN+rVV10, a gap as narrow as this crystal's is often half the real one, or less."]}, "run_times": {"this_property": ["The learned potential PET-OMat, relaxations of a supercell with a vacancy (63 atoms, 1 defect position): 44 s on 16 vCPUs (AMD EPYC).", "r²SCAN+rVV10 relaxation in a fixed cell, 7 runs (9 k-points): from 43 s (63 atoms, 6 steps) to 2.0 min (63 atoms, 8 steps) on 16 vCPUs (AMD EPYC), summing to 9.0 min.", "r²SCAN+rVV10 single point, 14 runs (63 atoms): from 21 s (9 k-points) to 2.2 min (9 k-points, spin-polarised) on 16 vCPUs (AMD EPYC), summing to 21 min.", "r²SCAN+rVV10 single point (8 atoms, 72 k-points): 8 s on 4 vCPUs (AMD EPYC).", "Together these used 8.2 vCPU-hours.", "Its runs, timed or not, include those on the perfect crystal, but not any shared ones behind its element's energy."]}}